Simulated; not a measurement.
{"formula": "RhGeF6", "space_group": "P-1", "property": "band gap and magnetic moments under pressure", "method": {"name": "r²SCAN, from cells of slightly less and more volume with the shape and atoms relaxed, at 0 K", "program": "dft", "known_error": "In our tests of r²SCAN on nine mostly stiff crystals without moments, the gap's dE/d ln V was on average 1.0 eV from the measured one and its dE/dP 7 meV per GPa, though a soft crystal's error per GPa can be many times that, and those tests say nothing of a magnet's slopes."}, "notes": ["The remaining notes are on the crystal's structure and ground state.", "r²SCAN can choose the wrong magnetic order, or give one to a crystal that really has none."], "caution": "Some of these results are doubtful; see the notes after them.", "values": {"gap_slope_with_pressure_meV_per_GPa": -11.4, "gap_slope_with_log_volume_eV": 0.42, "least_direct_gap_slope_with_log_volume_eV": 0.75, "log_moment_slope_with_log_volume": 0.17, "hydrostatic_bulk_modulus_GPa": 36.5}, "structure": {"cell": {"a": 4.865, "b": 5.064, "c": 5.261, "alpha": 63.94, "beta": 89.71, "gamma": 61.03}, "sites": [["Rh", "1a", 0, 0, 0], ["Ge", "1f", 0.5, 0, 0.5], ["F", "2i", 0.123, 0.1513, 0.2606], ["F", "2i", 0.2643, 0.1514, 0.7321], ["F", "2i", 0.4446, 0.4132, 0.2878]], "relaxed_in": "r²SCAN", "starting_structure": "a calculated one from the Alexandria database"}, "ground_state": {"method": "r²SCAN", "program": "dft", "energy_above_hull_meV_per_atom": 26, "band_gap_eV": 1.34, "magnetic_order": "ferromagnetic", "kind_of_order_is_decided_in_this_method": false}, "notes_on_the_results": {"notes": ["With 2% less and more volume (steps of 0.02 in ln V), and the shape and atoms relaxed, in the same magnetic order, the pressure changes by +0.77 and −0.68 GPa, which is a bulk modulus of 36.5 GPa. Each 1% of volume changes a by 0.36%, b by 0.60% and c by 0.17%, and the angles too.", "The r²SCAN gap changes by −7 meV when squeezed and by +10 meV when stretched, so dE/d ln V is 0.42 eV and dE/dP is −11.4 meV per GPa.", "The least direct gap changes by −13 meV when squeezed and by +17 meV when stretched, so its dE/d ln V is 0.75 eV and its dE/dP is −20.6 meV per GPa.", "The integral of the spin density's size, which is 0.13 μB per atom, changes by −0.32% when squeezed and by +0.37% when stretched, so d ln m/d ln V is 0.17. The net moment doesn't change.", "A slope of under 1 eV in the volume is within the method's error, so even its sign is unsure.", "The remaining notes are on the crystal's structure and ground state.", "The magnetic order is undecided, since the lowest states are too close to rank with confidence.", "The gap depends on the order: in r²SCAN and on the same k-points, another state, with opposed spins and no net moment, has a gap that is 0.18 eV wider.", "Without a U, the gap in r²SCAN of a compound with moments on an open d shell can be several times too narrow.", "The ground state leaves out spin–orbit coupling, which is strong on Rh, and can change or remove the moments, and with them the order and any gap."]}, "run_times": {"this_property": ["r²SCAN relaxation in a fixed cell, 11 runs (8 atoms, 432 k-points, spin-polarised): from 14 s (1 step) to 41 s (5 steps) on 16 vCPUs (AMD EPYC), summing to 5.2 min.", "r²SCAN single point with band energies, 3 runs (8 atoms, 432 k-points, bands at 158 k-points, spin-polarised): 14 to 20 s each on 16 vCPUs (AMD EPYC), summing to 50 s.", "Together these used 96 vCPU-minutes."]}}